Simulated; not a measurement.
{"formula": "KCaAl2F9", "space_group": "C222_1", "property": "spin–orbit splittings at the band edges", "method": {"name": "r²SCAN with spin–orbit coupling", "program": "dft", "known_error": "In our tests on 11 semiconductors with no atom heavier than tellurium, r²SCAN's split-off energies were typically 5% under the measured ones (in Carrier and Wei, arXiv:cond-mat/0403409), while its gaps are usually too narrow, and its spin splittings have had only one test against measurement (Sakano et al., arXiv:1205.3005)."}, "notes": ["The bands, and so the gap, were made self-consistent with spin–orbit coupling, with no atom moved.", "The remaining notes are on the crystal's structure and ground state.", "The gap of a halide in r²SCAN is typically 25 to 35% too narrow, by our tests."], "values": {"r²SCAN_gap_without_the_coupling_eV": 8.35, "r²SCAN_gap_with_the_coupling_eV": 8.35, "valence_top_at": "Γ", "conduction_bottom_at": "Γ", "valence_spin_splitting_meV": 0, "valence_spin_splitting_coefficient_α_eV_Å": "under 0.05", "conduction_spin_splitting_meV": 0, "conduction_spin_splitting_coefficient_α_eV_Å": "under 0.05"}, "structure": {"cell": {"a": 7.14, "b": 12.266, "c": 22.542}, "sites": [["K", "4b", 0, 0.0104, 0.25], ["K", "8c", 0.0179, 0.0242, 0.9166], ["Ca", "4a", 0.5186, 0, 0], ["Ca", "8c", 0.2445, 0.257, 0.6667], ["Al", "8c", -0.0041, 0.4908, 0.33], ["Al", "8c", 0.2277, 0.2486, 0.4967], ["Al", "8c", 0.2429, 0.2399, 0.3365], ["F", "4b", 0, 0.5189, 0.25], ["F", "8c", 0.0064, 0.4606, 0.0934], ["F", "8c", 0.0228, 0.2704, 0.0117], ["F", "8c", 0.0366, 0.1655, 0.3546], ["F", "8c", 0.0547, 0.1793, 0.8223], ["F", "8c", 0.0921, 0.3552, 0.3177], ["F", "8c", 0.0999, 0.3749, 0.848], ["F", "8c", 0.1842, 0.2202, 0.5731], ["F", "8c", 0.2215, 0.1988, 0.2608], ["F", "8c", 0.2224, 0.4489, 0.6646], ["F", "8c", 0.2156, 0.1066, 0.4802], ["F", "8c", 0.2315, 0.4325, 0.1785], ["F", "8c", 0.2348, 0.2232, 0.9164], ["F", "8c", 0.2494, 0.1087, 0.0097]], "relaxed_in": "r²SCAN", "starting_structure": "a measured one from the Crystallography Open Database"}, "ground_state": {"method": "r²SCAN", "program": "dft", "energy_above_hull_meV_per_atom": 0, "magnetic_order": "none"}, "notes_on_the_results": {"notes": ["Without the coupling, neither edge is a threefold level that lies clear of the other bands, so no split-off energy is given.", "Spins at the valence edge: the band's two branches lie within 1 meV of each other. Near Γ they have no splitting that is linear in k, or one with a coefficient under 0.05 eV Å.", "Spins at the conduction edge: the band's two branches lie within 1 meV of each other. Near Γ they have no splitting that is linear in k, or one with a coefficient under 0.05 eV Å."]}, "run_times": {"this_property": ["r²SCAN+SOC single point with band energies (78 atoms, 12 k-points, with a search for the band edges over many further k-points): 22 min on 16 vCPUs (Intel Xeon)."]}}